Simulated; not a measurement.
{"formula": "Al2O3", "space_group": "R-3c", "property": "a dopant's or impurity's charge states, levels and formation energy", "of": {"defect": "interstitial Mg"}, "series": ["Guests between the atoms in Al2O3 (R-3c)", "Mg between the atoms in different crystals"], "results": {"r²SCAN": {"method": {"name": "r²SCAN supercell at one k-point, searched from several starting structures in PBEsol, with more supplied afterwards, corrected for its size, and set against HSE06's band edges, with the energies of the states that are stable or nearly so from a larger supercell of 190 atoms", "program": "VASP 6.6.1 for the supercells and the alignment of the band edges, and our DFT code for the host's permittivities, gap in HSE06 and competing phases, with our own scripts for the search, the relaxations and the size correction", "known_error": "As it's run here, against 10 measured levels of interstitials (all in Si or Ge), this method was 0.08 eV off on average, or 7% of the gap (18% at worst), where guessing mid-gap is 27% off. Any that it didn't find in the gap (2) count as at its edge. That passed our mark. The tests of the method as it's run here weren't blind: the calculation, and our rules for which values count, were refined after results on those cases had been seen, though nothing was fitted to them. Formation energies were checked only for 8 interstitial 3d metals in Si, and were 0.43 eV (16%) from measured ones on average, and mostly too low.", "formation_energies": "They are VASP's, all raised by 0.01 eV, which is our DFT code's difference from it on single points at a charge of +2, each with its own elements. That is because VASP's PAW files here are lighter."}, "values": {"host_band_gap_in_HSE06_eV": 8.11, "stable_charges": null, "transition_levels": [{"charges": "+2/+1", "above_valence_band_eV": null, "below_conduction_band_eV": null}, {"charges": "+1/0", "above_valence_band_eV": null, "below_conduction_band_eV": null}], "formation_energy_with_fermi_level_at_valence_band_top_eV": {"+2": -5.13, "+1": null, "0": 9.33}, "formation_energy_with_fermi_level_in_mid_gap_eV": 2.98, "growth_for_these_energies": {"favours_the_defect": "most", "chemical_potentials_from_elements_at_0_K_eV": {"Mg": -0.73}, "in_equilibrium_with": ["elemental Al", "solid MgAl₂O₄ from the Materials Project"]}, "unpaired_electrons": {"+2": 0, "+1": 1, "0": 0}}, "bader_charges": {"method": "Bader's partition of r²SCAN's density in our DFT code, on VASP's structures and spins, in units of e. They are usually much smaller than formal charges.", "doubt": "For this defect, or for many in silicon, our DFT code warned of the partition, or left some electrons in basins without a nucleus. So all these charges may be far off.", "by_the_cell's_charge": {"+2": {"guest": 1.72, "nearest_neighbours": [{"element": "Al", "count": 2, "mean_charge": 2.58, "in_the_perfect_crystal": 2.6}, {"element": "O", "count": 6, "mean_charge": -1.73, "in_the_perfect_crystal": -1.73}]}, "0": {"guest": 1.73, "nearest_neighbours": [{"element": "O", "count": 6, "mean_charge": -1.74, "in_the_perfect_crystal": -1.73}]}}}, "second_code": {"method": "Our DFT code repeated the stable states in r²SCAN as single points on VASP's structures and spins, with its own PAW files and its own energies of the elements. It then searched each for a lower electronic state, with the spin free and the atoms held. The structures, the band edges, any change in a larger supercell and any hydrogen-like estimate are taken from the first calculation, so those aren't checked. For a localised carrier only the closed shell at its structure was repeated, since its energy is taken from that.", "formation_energy_from_the_elements_in_mid_gap": {"VASP_eV": 2.23, "dft_eV": 2.25, "difference_as_percent": 0.6}, "search_by_charge": {"+2": "It found no state more than 0.05 eV lower.", "0": "It found no state more than 0.05 eV lower."}}}, "HSE06": {"method": {"name": "HSE06 supercell at one k-point, with the atoms relaxed from where r²SCAN left them after a search in PBEsol, and from the structures that were supplied afterwards, and corrected for its size, with r²SCAN's changes of energy in a larger supercell of 190 atoms", "program": "Our DFT code, after the semilocal runs in VASP 6.6.1, with our own scripts for the search, the relaxations and the size correction", "known_error": "As it's run here, against 9 measured levels of interstitials (all in Si or Ge), this method was 0.13 eV off on average, or 12% of the gap (28% at worst), where guessing mid-gap is 26% off. Any that it didn't find in the gap (2) count as at its edge. That missed our pass mark, since it lacked over a fifth of the levels. It gave no value for 1 more. The tests of the method as it's run here weren't blind: the calculation, and our rules for which values count, were refined after results on those cases had been seen, though nothing was fitted to them."}, "values": {"host_band_gap_eV": 8.12, "stable_charges": [2, 0], "further_charges_may_be_stable": true, "transition_levels": [{"charges": "+2/0", "above_valence_band_eV": 7.03, "below_conduction_band_eV": 1.09}]}}, "DD-RSH-CAM": {"method": {"name": "DD-RSH-CAM supercell at one k-point, with the atoms relaxed from where r²SCAN left them after a search in PBEsol, and from the structures that were supplied afterwards, and corrected for its size, with r²SCAN's changes of energy in a larger supercell of 190 atoms", "program": "Our DFT code, after the semilocal runs in VASP 6.6.1, with our own scripts for the search, the relaxations and the size correction", "known_error": "As it's run here, against 9 measured levels of interstitials (all in Si or Ge), this method was 0.23 eV off on average, or 20% of the gap (54% at worst), and mostly too high, where guessing mid-gap is 26% off. Any that it didn't find in the gap (2) count as at its edge. That missed our pass mark, since it lacked over a fifth of the levels. It gave no value for 1 more. The tests of the method as it's run here weren't blind: the calculation, and our rules for which values count, were refined after results on those cases had been seen, though nothing was fitted to them."}, "values": {"host_band_gap_eV": 9.99, "stable_charges": [2, 0], "further_charges_may_be_stable": true, "transition_levels": [{"charges": "+2/0", "above_valence_band_eV": 8.28, "below_conduction_band_eV": 1.71}]}}}, "agreement": "The functionals HSE06 and DD-RSH-CAM agree that this defect can turn positive (a donor level), and that it is stable at a charge of +2 and 0. A level counts here however deep it is, and needn't dope the crystal. Further charges may be stable in each. The defect has no settled list of charges in r²SCAN. The one level that can be compared is (+2/0): HSE06 and DD-RSH-CAM put it 87% and 83% of the way up their gaps, and differ by 4% of the gap. Levels that aren't settled in r²SCAN are left out of this comparison, and may differ more. These results aren't independent: they share the structures that were supplied, the hybrids otherwise start from r²SCAN's structures and spins, or from each other's, and try no other charge, and r²SCAN takes HSE06's band edges.", "formation_energy_from_the_elements_in_mid_gap": {"about": "The guest comes from its element at 0 K, and any atom that it replaces returns to its own, so no compound limits their chemical potentials. The Fermi level is in the middle of HSE06's gap, and each method has its own lowest charge there. The elements have r²SCAN's structures and magnetic orders in each method, but for weak moments and moves worth under 0.05 eV, and any change that r²SCAN found in a larger supercell is added in each. Unless it's noted otherwise, the r²SCAN and rev-vdW-DF2 values are VASP's, shifted by our DFT code's difference from it on single points in r²SCAN. The HSE06 value comes from the same code and supercells as its levels, with no dispersion forces. The rev-vdW-DF2 value comes from single points in VASP on r²SCAN's structures and spins, at each charge within 0.5 eV of the lowest in r²SCAN. HSE06's and rev-vdW-DF2's formation energies haven't been checked against measurements.", "r²SCAN": {"program": "VASP, shifted towards our DFT code", "charge": 2, "energy_eV": 2.25}, "HSE06": {"program": "our DFT code", "charge": 2, "energy_eV": 2.42, "by_charge_with_fermi_level_at_valence_band_top_eV": {"+2": -5.7, "0": 8.36}}, "rev-vdW-DF2": {"program": "VASP, shifted towards our DFT code", "charge": 2, "energy_eV": 2.48}, "agreement": {"on_the_sign": "they agree", "spread_eV": 0.23, "spread_as_percent_of_the_mean_size": 10}}, "explaining_quantities": {"about": "These are for the first supercell, and the charges that came out stable, except those whose energy is only an estimate. Each functional relaxes from the last one's structure, and stops once it's predicted to gain under 8 meV more (16 in r²SCAN, after its first step), so distances may be a few hundredths of an Å off its own minimum, or still the last one's. One k-point can split bonds that should be equal, by as much as 6% for a soft centre in a narrow gap, and so a splitting of that size doesn't show a real distortion. A guest's move off its site may be false too. Orbitals are Kohn–Sham ones at the supercell's one k-point, which misses the band edges, and count from that functional's own valence-band top with no correction for the cell's charge, so they aren't transition levels. The nearest atoms needn't all be bonded.", "host_band_edges_on_r²SCAN's_structure_with_the_mean_potentials_aligned": {"r²SCAN": {"valence_band_top_eV": 0.0, "conduction_band_bottom_eV": 7.15}, "HSE06": {"valence_band_top_eV": -0.88, "conduction_band_bottom_eV": 7.23}}, "host_static_permittivity_in_r²SCAN_principal_values": [9.4, 9.4, 11.4], "r²SCAN": {"moments_and_shares": "within VASP's atomic spheres", "by_charge": {"+2": {"is_settled": false, "no_atom_moved_in_this_functional": true, "nearest_atoms_Å": {"O": [1.95, 1.95, 1.95, 1.95, 1.95, 1.95], "Al": [2.28, 2.28]}, "largest_move_of_a_host_atom_Å": 0.36, "the_cell's_moment_μB": 0, "highest_filled_orbital": {"eV": -0.22, "percent_on_the_guest": 0}, "lowest_empty_orbital": {"eV": 7.82, "percent_on_the_guest": 1}}, "+1": {"is_settled": false, "nearest_atoms_Å": {"O": [2.01, 2.01, 2.02, 2.04, 2.04, 2.04], "Al": [2.25, 2.36]}, "largest_move_of_a_host_atom_Å": 0.49, "percent_of_the_trapped_carrier_on_the_guest": 10}, "0": {"is_settled": false, "nearest_atoms_Å": {"O": [1.92, 1.93, 1.93, 2.0, 2.0, 2.03], "Al": [2.36]}, "largest_move_of_a_host_atom_Å": 2.12, "the_cell's_moment_μB": 0, "highest_filled_orbital": {"eV": 5.41, "percent_on_the_guest": 0}, "lowest_empty_orbital": {"eV": 8.07, "percent_on_the_guest": 1}}}}, "HSE06": {"moments_and_shares": "Hirshfeld's and Voronoi's, in our DFT code", "by_charge": {"+2": {"nearest_atoms_Å": {"O": [1.95, 1.95, 1.95, 1.95, 1.95, 1.95], "Al": [2.27, 2.27]}, "largest_move_of_a_host_atom_Å": 0.35, "the_cell's_moment_μB": 0, "highest_filled_orbital": {"eV": -0.23, "percent_on_the_guest": 0}, "lowest_empty_orbital": {"eV": 8.84, "percent_on_the_guest": 1}}, "0": {"nearest_atoms_Å": {"O": [1.92, 1.93, 1.93, 2.01, 2.01, 2.04], "Al": [2.36]}, "largest_move_of_a_host_atom_Å": 2.11, "the_cell's_moment_μB": 0, "highest_filled_orbital": {"eV": 5.54, "percent_on_the_guest": 0}, "lowest_empty_orbital": {"eV": 9.06, "percent_on_the_guest": 1}}}}, "DD-RSH-CAM": {"moments_and_shares": "Hirshfeld's and Voronoi's, in our DFT code", "by_charge": {"+2": {"nearest_atoms_Å": {"O": [1.94, 1.94, 1.94, 1.94, 1.94, 1.94], "Al": [2.28, 2.28]}, "largest_move_of_a_host_atom_Å": 0.36, "the_cell's_moment_μB": 0, "highest_filled_orbital": {"eV": -0.25, "percent_on_the_guest": 0}, "lowest_empty_orbital": {"eV": 10.81, "percent_on_the_guest": 1}}, "0": {"nearest_atoms_Å": {"O": [1.92, 1.93, 1.93, 2.01, 2.01, 2.04], "Al": [2.36]}, "largest_move_of_a_host_atom_Å": 2.11, "the_cell's_moment_μB": 0, "highest_filled_orbital": {"eV": 5.98, "percent_on_the_guest": 0}, "lowest_empty_orbital": {"eV": 11.02, "percent_on_the_guest": 1}}}}}, "structure": {"host": {"relaxed_in": "r²SCAN", "relaxed_by": "our DFT code", "cell": {"a": 4.759, "c": 12.996}, "sites": [["Al", "12c", 0, 0, 0.1481], ["O", "18e", 0.3064, 0, 0.25]], "starting_structure": "a measured one from the Crystallography Open Database"}, "defect_in_r²SCAN": {"supercell_vectors_Å": [[-4.759, -8.244, 0.0], [-9.519, 0.0, 0.0], [-4.759, -2.748, -8.664]], "the_16_nearest_atoms_from_the_guest_by_charge_Å": {"+2, not settled": [["O", -0.74, 1.41, -1.13], ["O", -0.85, -1.34, -1.13], ["O", 0.85, 1.34, 1.13], ["O", 1.59, -0.07, -1.13], ["O", -1.59, 0.07, 1.13], ["O", 0.74, -1.41, 1.13], ["Al", 0.0, 0.0, -2.28], ["Al", 0.0, 0.0, 2.28], ["Al", 2.43, -1.41, 0.26], ["Al", -2.43, 1.41, -0.26], ["Al", 0.01, 2.81, 0.27], ["Al", -0.01, -2.81, -0.26], ["Al", 2.44, 1.4, -0.26], ["Al", -2.44, -1.4, 0.26], ["O", 1.44, 2.73, -1.06], ["O", 3.08, 0.12, 1.06]], "+1, not settled": [["O", -0.86, -1.33, -1.25], ["O", -0.72, 1.41, -1.25], ["O", 1.58, -0.08, -1.25], ["O", -1.84, 0.11, 0.87], ["O", 0.82, -1.65, 0.87], ["O", 1.02, 1.54, 0.87], ["Al", 0.0, 0.0, 2.25], ["Al", 0.0, 0.0, -2.36], ["Al", -2.46, -1.4, 0.09], ["Al", 0.02, 2.83, 0.1], ["Al", 2.44, -1.43, 0.09], ["Al", -2.44, 1.37, -0.41], ["Al", 0.04, -2.8, -0.41], ["Al", 2.41, 1.43, -0.41], ["O", -1.45, -2.72, 0.91], ["O", -1.63, 2.62, 0.92]], "0, not settled": [["O", -1.52, -0.04, -1.18], ["O", 0.74, 1.33, -1.18], ["O", 0.79, -1.3, -1.18], ["O", -0.84, -1.32, 1.25], ["O", -0.68, 1.39, 1.27], ["O", 1.63, -0.1, 1.22], ["Al", 0.15, -0.01, 2.36], ["Al", -0.01, -0.01, -2.48], ["Al", -2.38, -1.34, -0.23], ["Al", 0.06, 2.74, -0.25], ["Al", 2.36, -1.42, -0.25], ["O", -3.11, -0.12, 1.05], ["O", 1.5, 2.77, 1.01], ["O", 1.69, -2.67, 1.02], ["Al", -2.38, 1.36, -1.94], ["Al", 2.39, 1.38, -1.93]]}}}, "notes": {"on all the methods": ["Charges from +2 to 0 were calculated, in a supercell of 80 atoms whose images lie 9.5 Å apart. There, at one mean-value k-point, away from Γ, VASP relaxed 13 defect structures with PBEsol, and then, with r²SCAN, the best at each charge that the defect held. A relaxation stops, often at its first step in the second functional, once it is predicted to gain under 4 meV more in the first or 8 meV in the second (16 after its first step), and that gain is counted. One that runs out of steps may have up to 50 meV left. The size correction (after Kumagai and Oba) uses a static permittivity of 9.4 to 11.4 by axis. Of the structures in PBEsol, 4 began from random places, at a charge of +2. Where PBEsol left other forms near the best there, the lowest few were relaxed in r²SCAN too. Last, two in PBEsol began from the best structure of a nearby charge. That stage found no clearly lower state that is counted. After all that, one more structure was supplied, since other runs of ours suggested a lower state or a further stable charge. At 0 there was one that we had reached by relaxations, at this charge or others, from a starting structure with the guest in a host atom's place and that atom beside it. That one was relaxed in r²SCAN in the first supercell and, if it was sound there, in the larger one, which decides. That lowered r²SCAN's own state by 1.43 eV at 0. Each form that we had reached so was also tried in PBEsol at any nearby charge where it seemed promising, and only the best were supplied.", "No run was made at a negative charge, since the search stops where PBEsol shows no level of the defect's own for more electrons, so such a state isn't ruled out.", "But for what was supplied, only its likeliest places and some random ones were calculated, so a lower one may have been missed.", "A guest that takes a host atom's site, and leaves that atom between the others, can count as this defect too, but the search often misses such forms. The values aren't compared with those of the two as separate defects, which may cost less.", "At a charge of 0 it has in effect taken one Al's site in the first supercell, so the atom without a site is the host's.", "Only the nearest neighbours are listed, so longer bonds may be left out.", "Every value leaves out spin–orbit coupling, which in r²SCAN hardly changes the host's gap.", "The host was relaxed with its symmetry kept. On a coarser k-mesh that both codes took, VASP's gap with the supercell's PAW files differs from our DFT code's in HSE06 by −0.025 eV (−0.3%), and in DD-RSH-CAM by −0.117 eV (−1.2%). The conduction-band bottom is set by our DFT code's gap, so depths below it from VASP's cells would change by as much against VASP's own.", "DD-RSH-CAM's share of exact exchange comes from the electronic permittivity in r²SCAN, and wasn't made self-consistent. Fitted to the screening in the random-phase approximation on r²SCAN's bands, its inverse range is 1.56 Å⁻¹.", "The search can still miss a lower structure. In 91 settled defects of a random sample, twelve further random starting structures at each charge that they held lowered the least energy at some Fermi level by over 0.1 eV in 11, in r²SCAN's first supercell. The median of those falls was 0.4 eV (17% of the gap), and the largest 1.9 eV. Counting unstable charges too, 27 of 424 states fell by over 0.1 eV. This record's values include no such further random structures.", "To scale any error here, 0.1 eV is 1.2% of this crystal's gap in HSE06. The tests and other runs of ours that the methods' notes cite mostly used earlier builds of the programs."], "on r²SCAN": ["Aligned by the mean electrostatic potential, HSE06's valence-band top lies 0.88 eV below r²SCAN's, and its conduction-band bottom 0.07 eV above r²SCAN's, whose gap is 7.15 eV with the supercell's settings. Unless it is said below, a deep level stays put while those edges move, so its depth changes by that edge's shift.", "With r²SCAN, VASP also relaxed the states that are stable or nearly so in a larger supercell, of 190 atoms whose images lie 12.7 Å apart, and corrected them likewise. That changed their energies by −0.01 eV at +2, −0.06 eV at +1 with the electron trapped and −0.34 eV at 0. The results include those changes, while the structures and the relaxation that follows a capture are the first cell's. Any other charge takes the change of the nearest one that was repeated without a trapped carrier. Counting from the valence-band top, the first cell alone gave (+2/+1) at 6.84 eV; (+1/0) unsettled at 7.95 eV. Not all of that is settled.", "The charges' crossing (+2/0) lies 7.23 eV above the valence-band top.", "At a charge of +2, it has 6 O at 1.95 Å and 2 Al at 2.28 Å. At a charge of 0, it has 6 O at 1.92 to 2.03 Å, and one Al atom has moved 2.1 Å away from it. At a charge of +1 the defect has the localised electron. 37% of its orbital is on one Al, with 37% in all on three O and 10% on one Mg nearby. The Al's 6 bonds to O, of 1.82 to 1.97 Å, change by between −0.03 and +0.34 Å.", "From its element at 0 K, whatever else that would form, it costs 0.73 eV less.", "The following capture's numbers are only for information, and aren't settled, since the energy of one of its two charges isn't. At a charge of +1 the defect can capture a hole from the valence-band top, which frees 6.79 eV. The atoms then move, by 2.5 amu^½ Å in mass-weighted distance, and give 2.61 eV to phonons, so the emission peaks at 4.18 eV. Of that relaxation, 0.45 eV is the correction for the cell's size, mostly for the ions' polarisation beyond it. The motion and its forces are only those within the cell. By the forces that set off that motion, the phonons' mean energy is 68 meV, and so the Huang–Rhys factor is 39. That makes the band 0.99 eV wide at half its height in the cold, and 1.07 eV at 300 K. The two states' parabolas cross 1.7 eV up, which is the classical barrier to capture without light. Any error in HSE06's gap passes into these energies.", "At a charge of +1 the electron is loosely trapped. In our tests such ones came out up to 1.1 eV deeper than in HSE06, so that charge's energy and levels aren't settled.", "These numbers aren't settled, and are only for information. The charges that came out stable are +2, +1 and 0. With the Fermi level at the valence-band top, the formation energy came out at 1.66 eV at a charge of +1. A localised carrier's energy is from an orbital of the distorted cell without it, and moves with its band edge from r²SCAN to HSE06. Counted from the valence-band top, the runs put the level (+2/+1) at 6.79 eV and the level (+1/0) at 7.67 eV.", "O₂ is taken as no richer than at 1000 K and 1 bar, and all else is at 0 K. With the Fermi level less than 2.57 eV above the valence-band top its energy is below zero, so it would form until it had pushed the Fermi level back.", "HSE06 often makes so wide a gap too narrow, by a few tenths of an eV or, in the widest, by over 2 eV, so levels may lie further from one edge or both than is given, and one just inside the true gap may be missed. The edges' error also passes into the formation energies of charged states, and of those with a shallow or localised carrier.", "The chemical potentials rest on energies at 0 K in r²SCAN, by our DFT code, of the elements, the host and any competing phases, each relaxed within its symmetry and searched for lower magnetic states in small cells. Those phases were picked from lists of known and predicted crystals by earlier calculations and learned potentials' estimates, so one may have been missed. Unmeasured cells that seem to be only the host with a little of the guest weren't counted.", "Between the charges +2 and 0 this Mg's Bader charge changes by only 0.01 e, so the carriers that make that difference probably lie mostly on the host's atoms."], "on HSE06": ["Our DFT code then relaxed the perfect cell and four of the defect's structures in HSE06, on the same lattice. The perfect cell's atoms hardly moved. The valence-band top and the gap of 8.12 eV are HSE06's by our DFT code for the crystal's own cell, whose atoms were relaxed likewise, but on a k-mesh and with its symmetry kept. That widened the gap by 0.01 eV.", "At each structure's end our DFT code searched for a lower electronic state, with the net spin free. The atoms were held in that search, so it can miss a state that is lower only once they have moved. For the states that count it found none more than 0.03 eV lower.", "Last, this hybrid relaxed the defect straight from each supplied structure. At 0 that gave the state that counts, whose gain on relaxing is from there.", "With r²SCAN, VASP also relaxed the states that are stable or nearly so in a larger supercell, of 190 atoms whose images lie 12.7 Å apart, and corrected them likewise. That changed their energies by −0.01 eV at +2, −0.06 eV at +1 and −0.34 eV at 0. HSE06 wasn't run in that cell, and its energies at those charges are given the same changes. Any other charge takes the change of the nearest one that was repeated without a trapped carrier. Where its own electron is spread and not trapped, that state takes the change of the one without it.", "As the Fermi level rises through the gap, the defect's charge goes from +2 to 0. (+2/0) lies 7.03 eV above the valence-band top and 1.09 eV below the conduction-band bottom. It takes more than one electron at once (negative U), and there the charge +1 lies 0.67 eV higher. No negative state was found to be stable in the gap.", "Counting from the valence-band top, the study from r²SCAN's energies, in HSE06's gap of 8.11 eV on r²SCAN's structure, has (+2/+1) at 6.79 eV; (+1/0) unsettled at 7.67 eV. That study's energy at a charge of +1 isn't plain r²SCAN's, whose self-interaction tends to spread a carrier. The trapped electron's energy is taken from its orbital, as calculated in the same structure without that carrier. Not all of that study's levels are settled.", "At a charge of +2, it has 6 O at 1.95 Å and 2 Al at 2.27 Å. At a charge of 0, it has 6 O at 1.92 to 2.04 Å, and one Al atom has moved 2.1 Å away from it.", "The defect's own relaxation in HSE06 gained 0.01 eV at +2, 0.01 eV at +1 and 0.01 eV at 0. With self-interaction taken out, the study in r²SCAN traps an electron 1.32 eV from the conduction-band bottom, at a charge of +1. Methods can differ by half an eV or more on such a carrier, even on one structure.", "HSE06 often makes so wide a gap too narrow, by a few tenths of an eV or, in the widest, by over 2 eV, so levels may lie further from one edge or both than is given, and one just inside the true gap may be missed."], "on DD-RSH-CAM": ["Our DFT code then relaxed the perfect cell and four of the defect's structures in DD-RSH-CAM, on the same lattice. The perfect cell's atoms hardly moved. The valence-band top and the gap of 9.99 eV are DD-RSH-CAM's by our DFT code for the crystal's own cell, whose atoms were relaxed likewise, but on a k-mesh and with its symmetry kept. That widened the gap by 0.01 eV. DD-RSH-CAM's share of exact exchange falls from 100% at short range to 32% at long range, which is the inverse of the crystal's electronic permittivity, and is half way between at 0.3 Å.", "At each structure's end our DFT code searched for a lower electronic state, with the net spin free. The atoms were held in that search, so it can miss a state that is lower only once they have moved. For the states that count it found none more than 0.03 eV lower.", "Last, this hybrid relaxed the defect straight from each supplied structure. At 0 that gave the state that counts, whose gain on relaxing is from there.", "With r²SCAN, VASP also relaxed the states that are stable or nearly so in a larger supercell, of 190 atoms whose images lie 12.7 Å apart, and corrected them likewise. That changed their energies by −0.01 eV at +2, −0.06 eV at +1 and −0.34 eV at 0. DD-RSH-CAM wasn't run in that cell, and its energies at those charges are given the same changes. Any other charge takes the change of the nearest one that was repeated without a trapped carrier. Where its own electron is spread and not trapped, that state takes the change of the one without it.", "As the Fermi level rises through the gap, the defect's charge goes from +2 to 0. (+2/0) lies 8.28 eV above the valence-band top and 1.71 eV below the conduction-band bottom. It takes more than one electron at once (negative U), and there the charge +1 lies 0.68 eV higher. No negative state was found to be stable in the gap.", "Counting from the valence-band top, the study from r²SCAN's energies, in HSE06's gap of 8.1 eV, has (+2/+1) at 6.79 eV; (+1/0) unsettled at 7.67 eV. That puts (+2/+1) 1.32 eV below HSE06's conduction-band bottom. That study's energy at a charge of +1 isn't plain r²SCAN's, whose self-interaction tends to spread a carrier. The trapped electron's energy is taken from its orbital, as calculated in the same structure without that carrier. Not all of that study's levels are settled.", "At a charge of +2, it has 6 O at 1.94 Å and 2 Al at 2.28 Å. At a charge of 0, it has 6 O at 1.92 to 2.04 Å, and one Al atom has moved 2.1 Å away from it.", "The defect's own relaxation in DD-RSH-CAM gained 0.02 eV at +2, 0.03 eV at +1 and 0.03 eV at 0. With self-interaction taken out, the study in r²SCAN traps an electron 1.32 eV from the conduction-band bottom, at a charge of +1. Methods can differ by half an eV or more on such a carrier, even on one structure.", "In our tests on oxides of Zn, Cd or main-group metals, DD-RSH-CAM's gap was usually wider than the measured one, in nine of them by 0.7 eV on average. So this gap may be too wide, and levels may lie nearer one edge or both than is given."]}, "run_times": ["HSE06 single point, with a search for lower states, in our DFT code (80 atoms): 145 s on 8 vCPUs (AMD EPYC).", "HSE06 relaxation, with a search for lower states, in our DFT code (80 atoms): 60 s on 8 vCPUs (AMD EPYC).", "HSE06 band edges of the host in our DFT code (10 atoms): 10 s on 16 vCPUs (AMD EPYC).", "HSE06 relaxation of the host's own cell in our DFT code (10 atoms): 27 s on 8 vCPUs (Intel Xeon).", "HSE06 band edges of the host in our DFT code (10 atoms): 23 s on 8 vCPUs (AMD EPYC).", "HSE06 relaxation, with a search for lower states, in our DFT code, 3 runs (81 atoms): 13 to 23 s each on one H200.", "DD-RSH-CAM single point, with a search for lower states, in our DFT code (80 atoms): 190 s on 8 vCPUs (AMD EPYC).", "DD-RSH-CAM relaxation, with a search for lower states, in our DFT code (80 atoms): 142 s on 8 vCPUs (AMD EPYC).", "DD-RSH-CAM band edges of the host in our DFT code (10 atoms): 16 s on 16 vCPUs (AMD EPYC).", "DD-RSH-CAM relaxation of the host's own cell in our DFT code (10 atoms): 128 s on 8 vCPUs (Intel Xeon).", "DD-RSH-CAM band edges of the host in our DFT code (10 atoms): 110 s on 8 vCPUs (Intel Xeon).", "DD-RSH-CAM relaxation, with a search for lower states, in our DFT code, 3 runs (81 atoms): 22 to 33 s each on one H200.", "HSE06 relaxation, with a search for lower states, in our DFT code (81 atoms): 14 s on one H100.", "DD-RSH-CAM relaxation, with a search for lower states, in our DFT code (81 atoms): 22 s on one H100.", "HSE06 single point of a reference in our DFT code (2 atoms): 24 s on 8 vCPUs (AMD EPYC).", "r²SCAN single point, with a search for lower states, in our DFT code, 4 runs (80 to 81 atoms): 31 to 51 s each on 8 vCPUs (AMD EPYC, Intel Xeon).", "r²SCAN single point of a reference in our DFT code (2 atoms): 4 s on 8 vCPUs (AMD EPYC)."]}